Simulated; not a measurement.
{"material": "amorphous SiO₂/largely crystalline HfO₂ with an oxide layer of Ce, at 10.9×10¹⁴ cations/cm²", "family": "thinner and thicker dipole layers between amorphous silica and largely crystalline hafnia", "design": {"dopant": "Ce", "codopant": null, "share": 50, "cations": 12}, "added_cations_1e14_per_cm2": {"Ce": 10.88}, "method": "Learned potentials made this structure. NEP89 quenched the two films, and PET-MAD relaxed them, and then, with every mass set to 25 u, melted the middle of the stack at 5000 K, held it at 3200 K for 4.5 ps, cooled it to 1400 K in 9 ps and then to 100 K, and relaxed it. r²SCAN at 500 eV (PAW, Γ point, dipole correction) then relaxed it for up to 12 steps, towards 0.12 eV/Å. Atoms tagged 0 stayed where the potentials put them, and those tagged 2 moved as one body. The undoped stacks' and crystalline oxides' values were calculated beforehand in the DFT code, with the same PAW files. A threshold shift is the vacuum step of a blank, which is the same stack with a layer of HfO₂, less this stack's. The blank's layer has as many cations as this one. What HSE06 adds to the blank is taken from a blank with eight. No cell was tested for whether bonds still join the silica to the hafnia.", "check_against_measurements": "At this dose the method failed its check. With La, Al and Y, mean shifts from the blank were 0.37 V off, where predicting no shift gives 0.29, though the three came out in the measured order. From the stack with no layer, which wasn't the check's zero, they were 0.20 V off. The measured values were interpolated or scaled from other doses, and the other elements and quantities are unchecked at this one. No measured shift was compared for Ce.", "limits": "There is no silicon channel, gate metal or fixed charge, and the layer was put at the interface by hand. The potentials have no explicit long-range electrostatics. PET-MAD's energies favour large dipoles more than r²SCAN's do, so it probably exaggerates differences between layers. The slab's free faces can set its gap. The melt's height is fixed by an assumed volume for each oxide, which the added thickness mostly repeats.", "note": "This is one small glass. Its step scatters from glass to glass by 0.6 to 1.2 V, depending on the layer, so only the mean of many is a prediction. A state's shares are as the DFT code divides it among the atoms, and another division would give other shares.", "zero_of_the_shifts": "The blank only adds HfO₂ to HfO₂, which should shift nothing, yet its vacuum step lies 0.41 ± 0.05 V from that of the stack with no layer, for an unknown cause. So the zero of these shifts is unsure by about that much, and those from the blank were mostly more negative than the measured ones.", "threshold_shift_of_all_cells_V": {"mean": -0.742, "standard_error": 0.063, "cells": 125, "mean_from_the_stack_with_no_layer": -0.341}, "r2SCAN": {"vacuum_step_hafnia_less_silica_eV": -1.109, "slab_gap_eV": 1.471, "highest_filled_state_shares": {"Si": 0.0, "O": 0.93, "Hf": 0.04, "Ce": 0.03}, "lowest_empty_state_shares": {"Si": 0.0, "O": 0.04, "Hf": 0.0, "Ce": 0.96}, "threshold_shift_V": -0.255, "largest_force_left_eV_per_angstrom": 0.106, "dopants": {"Ce": {"effective_coordination_number": 5.31, "oxygen_bond_angstrom": 2.251, "share_of_its_oxygens_on_Si": 0.43, "share_of_its_oxygens_on_Hf": 0.63}}, "Si_O_Si_bridges": 37, "oxygens_on_one_Si": 23, "O_O_bonds": 0}, "structure_from_the_learned_potentials": {"cell_angstrom": [10.5, 10.5, 31.0], "elements": "Si O O O O Si Si O O O Si O Si O O Si Si O Si Si O O O O O O O Si O O Si O O O O O O O Si O Si Si O O Si O Si O O O O Si O O O O Si O O O Si O O Si O O Si O O Si Si Si O O O O Hf O O Hf Hf O O O O O Hf O O O O O Hf O O O Hf O O O O O O Hf O O Hf Hf Hf O O O O O Hf O O Hf Hf Hf O O Hf O O Hf O O O O Hf Hf O O Hf O Hf O Hf Hf O Hf Hf O O O O Ce Ce O O Ce O O O Ce O O Ce O O Ce O Ce Ce O Ce O Ce O O Ce Ce O O O O O O O", "tags": "111110100100100011010101010011010011110010011010100100100001111001011011112111211211121112121122212211112122121221111112222221212122112222122222111111111111111111111111111111111111", "positions_angstrom": [[7.819, 3.715, 14.856], [5.764, 6.067, 12.705], [5.56, 0.892, 11.474], [7.027, 2.434, 18.476], [8.454, 7.937, 10.457], [1.683, 9.349, 5.959], [9.229, 6.733, 9.677], [3.358, 4.165, 8.555], [4.925, 0.256, 5.716], [5.804, 7.659, 16.539], [9.61, 0.079, 6.143], [5.833, 0.377, 8.183], [8.978, 4.564, 17.315], [0.012, 7.313, 8.835], [5.95, 8.423, 5.387], [5.747, 9.278, 8.453], [8.288, 2.154, 10.063], [9.044, 8.352, 15.8], [7.364, 8.308, 6.231], [6.604, 10.299, 10.99], [2.105, 6.207, 7.802], [9.438, 5.659, 10.893], [8.967, 1.576, 5.965], [0.315, 0.915, 13.724], [4.511, 8.769, 7.508], [5.838, 9.197, 10.047], [7.072, 8.589, 7.814], [4.584, 9.181, 5.914], [7.867, 0.599, 10.4], [3.208, 0.483, 12.24], [1.116, 0.447, 8.264], [4.194, 3.002, 12.223], [8.209, 4.13, 6.655], [3.106, 8.949, 5.236], [8.214, 7.273, 13.122], [1.572, 7.6, 11.276], [7.323, 3.296, 10.687], [6.747, 9.62, 15.261], [8.014, 2.541, 6.887], [8.266, 6.064, 8.556], [8.094, 9.644, 16.165], [0.682, 6.831, 7.431], [0.907, 7.991, 6.352], [1.862, 9.193, 13.364], [6.007, 2.545, 17.21], [1.533, 2.036, 8.249], [3.454, 9.504, 12.994], [8.243, 2.182, 8.459], [1.545, 4.986, 10.151], [2.145, 10.183, 7.271], [6.48, 2.259, 6.48], [4.132, 1.628, 11.424], [10.131, 0.107, 7.701], [10.202, 5.732, 6.775], [8.844, 3.346, 13.589], [7.892, 6.78, 6.062], [8.597, 5.654, 7.006], [3.987, 2.076, 7.289], [8.492, 9.428, 5.824], [9.977, 9.155, 12.152], [0.809, 8.273, 12.546], [3.641, 6.522, 9.965], [9.778, 2.328, 10.677], [5.31, 1.259, 6.92], [0.48, 10.253, 5.265], [3.526, 1.879, 9.931], [3.064, 2.584, 8.487], [1.156, 0.021, 9.824], [1.003, 1.574, 16.787], [2.675, 5.5, 9.122], [3.148, 7.043, 11.422], [8.481, 8.41, 12.012], [8.808, 0.127, 19.972], [5.43, 0.285, 20.271], [2.006, 9.33, 23.95], [7.841, 2.747, 21.031], [9.831, 6.57, 15.128], [0.45, 4.855, 14.469], [9.005, 9.33, 23.949], [0.376, 9.453, 19.946], [2.207, 6.693, 21.632], [3.756, 9.004, 25.763], [8.932, 5.318, 20.187], [10.329, 10.019, 18.059], [3.507, 6.311, 17.634], [2.002, 1.357, 23.749], [9.17, 1.392, 21.607], [0.297, 5.751, 22.094], [3.697, 5.353, 22.146], [5.505, 4.078, 23.949], [5.545, 3.862, 20.765], [9.006, 4.082, 23.952], [3.714, 9.491, 20.378], [4.147, 7.677, 21.21], [3.755, 1.311, 25.703], [0.254, 6.563, 25.714], [3.757, 10.443, 24.232], [9.096, 3.438, 16.114], [7.256, 6.562, 25.708], [2.007, 4.082, 23.947], [0.26, 0.033, 21.988], [2.458, 2.928, 20.431], [9.436, 8.149, 20.476], [5.472, 6.109, 21.448], [0.258, 3.752, 25.762], [5.967, 5.947, 19.454], [5.505, 7.858, 25.339], [0.254, 10.445, 24.233], [5.36, 5.88, 17.427], [7.254, 3.752, 25.764], [6.768, 2.835, 15.822], [0.255, 9.006, 25.762], [9.003, 1.358, 23.752], [2.187, 0.197, 19.804], [1.591, 6.337, 17.815], [9.997, 5.791, 17.095], [1.823, 8.546, 21.106], [7.299, 4.216, 19.681], [8.86, 6.629, 21.636], [9.005, 7.858, 25.34], [9.007, 6.609, 23.755], [3.757, 6.562, 25.711], [5.505, 2.606, 25.338], [5.503, 1.357, 23.752], [0.255, 1.312, 25.705], [1.837, 1.399, 21.517], [7.254, 9.003, 25.763], [1.369, 8.226, 18.49], [5.503, 6.605, 23.755], [4.936, 3.759, 17.523], [9.006, 2.607, 25.338], [2.005, 7.859, 25.343], [6.479, 3.784, 13.698], [5.079, 1.216, 17.097], [0.256, 5.197, 24.24], [5.506, 9.328, 23.947], [3.756, 5.196, 24.238], [7.256, 1.311, 25.71], [5.156, 9.631, 16.883], [7.256, 5.194, 24.237], [2.004, 6.609, 23.758], [2.006, 2.607, 25.335], [7.257, 10.445, 24.236], [3.755, 3.753, 25.763], [7.396, 9.754, 17.68], [3.942, 8.372, 11.902], [0.252, 2.756, 22.063], [2.809, 2.557, 17.492], [9.29, 1.389, 17.992], [9.002, 0.478, 16.009], [4.422, 9.261, 14.231], [0.64, 1.027, 11.679], [3.605, 0.316, 22.057], [7.226, 9.427, 12.224], [5.06, 5.638, 15.301], [0.793, 4.996, 12.127], [0.281, 7.035, 13.376], [1.139, 7.325, 15.982], [1.162, 9.461, 16.47], [2.837, 3.143, 15.392], [3.14, 9.863, 16.666], [4.285, 4.336, 13.884], [1.611, 4.165, 17.948], [7.153, 9.302, 20.042], [0.533, 2.736, 14.772], [8.048, 5.408, 14.987], [6.088, 7.534, 14.303], [4.863, 8.994, 18.743], [0.544, 4.006, 20.253], [0.058, 1.736, 19.877], [2.977, 5.858, 12.527], [5.707, 1.915, 21.543], [7.509, 4.827, 12.166], [6.988, 7.707, 21.388], [1.331, 3.022, 12.589], [1.665, 5.926, 19.873], [7.256, 5.34, 22.152], [7.46, 5.009, 17.653], [7.356, 0.295, 22.112], [9.392, 3.617, 18.572]]}, "structure_after_r2SCAN": {"cell_angstrom": [10.5, 10.5, 31.0], "elements": "Si O O O O Si Si O O O Si O Si O O Si Si O Si Si O O O O O O O Si O O Si O O O O O O O Si O Si Si O O Si O Si O O O O Si O O O O Si O O O Si O O Si O O Si O O Si Si Si O O O O Hf O O Hf Hf O O O O O Hf O O O O O Hf O O O Hf O O O O O O Hf O O Hf Hf Hf O O O O O Hf O O Hf Hf Hf O O Hf O O Hf O O O O Hf Hf O O Hf O Hf O Hf Hf O Hf Hf O O O O Ce Ce O O Ce O O O Ce O O Ce O O Ce O Ce Ce O Ce O Ce O O Ce Ce O O O O O O O", "tags": "111110100100100011010101010011010011110010011010100100100001111001011011112111211211121112121122212211112122121221111112222221212122112222122222111111111111111111111111111111111111", "positions_angstrom": [[7.312, 3.85, 14.677], [5.842, 6.418, 12.409], [5.496, 0.93, 11.535], [6.484, 2.704, 18.305], [8.348, 7.93, 10.38], [1.683, 9.349, 5.959], [9.211, 6.755, 9.651], [3.358, 4.165, 8.555], [4.925, 0.256, 5.716], [5.449, 7.889, 16.355], [9.61, 0.079, 6.143], [5.833, 0.377, 8.183], [8.449, 4.817, 17.093], [0.012, 7.313, 8.835], [5.95, 8.423, 5.387], [5.747, 9.278, 8.453], [8.216, 2.157, 10.056], [8.412, 8.515, 15.47], [7.364, 8.308, 6.231], [6.515, 10.33, 10.996], [2.105, 6.207, 7.802], [9.411, 5.695, 10.87], [8.967, 1.576, 5.965], [0.151, 0.859, 13.786], [4.511, 8.769, 7.508], [5.759, 9.219, 10.055], [7.072, 8.589, 7.814], [4.584, 9.181, 5.914], [7.772, 0.61, 10.385], [3.129, 0.476, 12.199], [1.116, 0.447, 8.264], [3.911, 2.976, 12.263], [8.209, 4.13, 6.655], [3.106, 8.949, 5.236], [8.255, 7.311, 13.045], [1.608, 7.604, 11.157], [7.211, 3.306, 10.601], [6.264, 9.959, 15.007], [8.014, 2.541, 6.887], [8.266, 6.064, 8.556], [7.63, 9.91, 15.864], [0.682, 6.831, 7.431], [0.907, 7.991, 6.352], [1.671, 9.289, 13.175], [5.444, 2.78, 17.061], [1.533, 2.036, 8.249], [3.285, 9.528, 12.984], [8.243, 2.182, 8.459], [1.515, 4.978, 10.108], [2.145, 10.183, 7.271], [6.48, 2.259, 6.48], [4.056, 1.638, 11.428], [10.131, 0.107, 7.701], [10.202, 5.732, 6.775], [8.378, 3.31, 13.518], [7.892, 6.78, 6.062], [8.597, 5.654, 7.006], [3.987, 2.076, 7.289], [8.492, 9.428, 5.824], [9.91, 9.17, 11.966], [0.738, 8.281, 12.341], [3.673, 6.472, 9.999], [9.685, 2.317, 10.717], [5.31, 1.259, 6.92], [0.48, 10.253, 5.265], [3.532, 1.87, 9.912], [3.064, 2.584, 8.487], [1.142, 0.042, 9.839], [0.411, 1.841, 16.689], [2.675, 5.5, 9.122], [3.16, 7.014, 11.445], [8.412, 8.439, 11.912], [8.288, 0.423, 19.724], [5.078, 0.366, 19.969], [1.608, 9.655, 23.659], [7.514, 3.078, 20.764], [9.451, 6.752, 14.803], [-0.095, 4.948, 14.254], [8.606, 9.655, 23.657], [-0.033, 9.758, 19.645], [1.786, 7.008, 21.338], [3.358, 9.329, 25.471], [8.509, 5.721, 19.863], [9.778, 10.222, 17.798], [2.97, 6.526, 17.22], [1.603, 1.683, 23.457], [8.752, 1.666, 21.338], [-0.12, 6.053, 21.799], [3.272, 5.668, 21.851], [5.107, 4.404, 23.657], [5.125, 4.061, 20.536], [8.608, 4.407, 23.661], [3.288, 9.76, 20.009], [3.735, 7.993, 20.911], [3.356, 1.636, 25.412], [-0.144, 6.888, 25.422], [3.358, 10.768, 23.941], [8.502, 3.598, 15.98], [6.857, 6.887, 25.417], [1.608, 4.407, 23.656], [-0.116, 0.346, 21.687], [2.034, 3.175, 19.971], [9.025, 8.473, 20.198], [5.042, 6.451, 21.221], [-0.14, 4.077, 25.47], [5.467, 6.24, 19.228], [5.107, 8.183, 25.047], [-0.144, 10.77, 23.942], [4.855, 6.149, 17.218], [6.856, 4.077, 25.472], [6.135, 3.065, 15.612], [-0.144, 9.331, 25.47], [8.605, 1.684, 23.46], [1.776, 0.521, 19.455], [1.077, 6.649, 17.542], [9.494, 6.006, 16.807], [1.416, 8.856, 20.79], [6.869, 4.537, 19.496], [8.457, 6.967, 21.363], [8.606, 8.184, 25.048], [8.608, 6.935, 23.463], [3.358, 6.887, 25.419], [5.106, 2.932, 25.047], [5.104, 1.682, 23.461], [-0.144, 1.637, 25.414], [1.438, 1.711, 21.205], [6.855, 9.328, 25.472], [0.952, 8.54, 18.194], [5.105, 6.93, 23.464], [4.365, 3.993, 17.322], [8.607, 2.932, 25.046], [1.606, 8.184, 25.051], [6.068, 3.968, 13.459], [4.571, 1.422, 16.931], [-0.143, 5.522, 23.948], [5.108, 9.654, 23.655], [3.358, 5.521, 23.946], [6.858, 1.636, 25.418], [4.556, 9.893, 16.432], [6.858, 5.519, 23.945], [1.606, 6.935, 23.466], [1.607, 2.932, 25.043], [6.858, 10.77, 23.944], [3.357, 4.078, 25.471], [7.0, 10.067, 17.4], [3.898, 8.36, 12.004], [-0.113, 3.071, 21.747], [2.222, 2.742, 17.582], [8.739, 1.626, 17.803], [8.616, 0.691, 15.702], [4.04, 9.294, 14.353], [0.57, 1.027, 11.708], [3.219, 0.69, 21.709], [7.166, 9.437, 12.205], [4.8, 5.8, 15.108], [0.732, 5.028, 12.065], [0.253, 7.065, 13.205], [0.584, 7.636, 15.727], [0.581, 9.833, 16.128], [2.35, 3.266, 15.31], [2.545, 10.305, 16.306], [3.905, 4.153, 14.076], [1.034, 4.428, 17.729], [6.737, 9.457, 19.596], [-0.022, 2.806, 14.691], [7.588, 5.552, 14.733], [5.956, 7.572, 14.216], [4.235, 9.234, 18.303], [0.017, 4.347, 19.981], [-0.387, 1.972, 19.582], [2.923, 5.837, 12.541], [5.335, 2.103, 21.228], [7.302, 4.925, 11.989], [6.593, 8.018, 21.122], [1.059, 3.028, 12.645], [1.218, 6.228, 19.588], [6.857, 5.632, 21.819], [6.936, 5.277, 17.426], [6.946, 0.638, 21.857], [8.843, 3.898, 18.38]]}, "run_times": ["melt and quench of 2 cells with the learned potential PET-MAD, 64 runs (180 atoms): 2,544 to 5,465 s each on 4 vCPUs (AMD EPYC, Intel Xeon).", "r²SCAN relaxation, 127 runs (180 atoms): 558 to 12,392 s each on 16 vCPUs (AMD EPYC, Intel Xeon).", "HSE06 single point, 4 runs (180 atoms): 775 to 987 s each on 16 vCPUs (AMD EPYC, Intel Xeon)."]}